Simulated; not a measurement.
{"formula": "Nb3Pb", "space_group": "Pm-3n", "property": "relaxed structure and ground state", "method": {"name": "LAK", "program": "VASP 6.6.1", "in_general": "The crystal is relaxed with density functional theory in VASP, a plane-wave PAW code, using LAK, a meta-GGA functional, with spin. DFT starts from a learned potential's guess (PET-MAD or PET-OMat) where that lies near the starting structure, and from the starting structure too where the guess goes far. A few collinear magnetic orders are tried wherever a moment survives, and the relaxation keeps the starting symmetry unless such an order lowers it. All this is at 0 K, for perfectly ordered crystals, without zero-point energy, spin–orbit coupling, a Hubbard U or long-range dispersion forces. VASP gives the energies, forces and stresses, and our own optimiser moves the atoms and the cell, with the stress corrected for the finite cutoff."}, "caution": "Some of these results are doubtful; see the notes after them.", "structure": {"cell": {"a": 5.435}, "sites": [["Nb", "6c", 0.25, 0, 0.5], ["Pb", "2a", 0, 0, 0]], "relaxed_in": "LAK", "starting_structure": "a measured one from the Crystallography Open Database", "before_relaxation": {"space_group": "Pm-3n", "cell": {"a": 5.27}, "sites": [["Nb", "6c", 0.25, 0, 0.5], ["Pb", "2a", 0, 0, 0]]}}, "values": {"volume_Å3_per_atom": 20.07, "density_g_per_cm3": 10.05, "formation_energy_eV_per_atom": 0.082, "band_gap_eV": 0.0, "magnetic_order": "ferromagnetic", "net_spin_moment_μB_per_formula_unit": 0.44, "largest_atomic_spin_moment_μB": 0.09}, "measured": ["Measured at an unlisted temperature: a = 5.270 Å (Monatshefte für Chemie 94, 473, 1963; COD 1523834). The relaxed volume is 9.7% larger."], "notes_on_the_results": {"notes": ["Relaxed Nb₃Pb: space group Pm-3n, 8 atoms in the primitive cell, 20.07 Å³ per atom, 10.05 g/cm³", "Neighbours: Nb has 10 Nb (2 at 2.72 and 8 at 3.33 Å) and 4 Pb at 3.04 Å. Pb has 12 Nb at 3.04 Å [icosahedron].", "Formation energy: 0.082 eV per atom, from bcc Nb (space group Im-3m) and fcc Pb (space group Fm-3m).", "Magnetism: undecided, since the lowest states are too close to rank with confidence. One has no moments, and the results here are for another, which is ferromagnetic, with a net moment of 0.44 μB per formula unit (μ₀M = 0.064 T). The moments within atomic spheres, whose radii are about 0.4 of each atom's shortest bond and so grow with it, are Nb 0.09 μB. DFT often gives a metal weak moments that the real one lacks, so these may not be real.", "No state is clearly lower than this one, of those found from seven collinear starts. On the structure relaxed from parallel spins, rougher runs with fewer k-points give the states these energies in meV per Nb: parallel, 0; no moments, +0.7. With the full k-points, and relaxed only where that promised a gain, the best other state lies 2.1 meV per Nb higher. One rougher run, whose opposed spins are slight within the atomic spheres, ended 1.6 meV per Nb below parallel spins, and isn't counted among the other states.", "Band gap (LAK): none, so it is a metal. The density of states at the Fermi level, averaged over about 0.1 eV, is 1.25 per eV per atom. Its spin polarisation is 31%, in favour of the minority spin."]}, "run_times": {"this_calculation": ["VASP, LAK single point, 9 runs: from 58 s (8 atoms, 128 k-points, light settings) to 21 min (16 atoms, 64 k-points, spin-polarised, light settings) on 4 vCPUs (Intel Xeon), summing to 66 min.", "VASP, LAK single point (16 atoms, 4×4×4 k-mesh, spin-polarised, light settings): 5.8 min on 16 vCPUs (AMD EPYC).", "The learned potential PET-OMat, finite-difference Hessian to precondition DFT's relaxation (8 atoms): 9 s on 4 vCPUs (AMD EPYC).", "VASP, LAK relaxation (8 atoms, 128 k-points, spin-polarised, 4 steps): 6.2 min on 16 vCPUs (AMD EPYC).", "VASP, LAK single point with band energies (8 atoms, 250 k-points, bands at 48 k-points, spin-polarised): 11 min on 16 vCPUs (Intel Xeon).", "Together these used 10 vCPU-hours."]}}